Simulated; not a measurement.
{"series": "Core levels after adsorption of MoF6 on β-Ga₂O₃(010)", "what_changes": "how the surface is ended", "about": "These values are gathered from the members' own records, and the series may have further members that aren't given here. A pair of members is compared in the methods that have both. The methods disagree on it if two put it in opposite orders, each by more than any stated margin, and it's otherwise too close to tell if one is within that margin. Signs are counted likewise. A percentage is null where the mean size is within the margin. Agreement between methods doesn't show that they're right.", "quantities": [{"quantity": "Mo 3d5/2 binding energy from the clean face's vacuum level, in eV", "methods_and_checks": ["Plane-wave PAW DFT in VASP 6.6.1, as the difference of total energies with and without a core hole, corrected on a surface for the hole's periodic images. Each functional takes the same structure, which r²SCAN+rVV10 in our DFT code relaxed, mostly from a learned potential's proposal. Each element's binding energies are tied to one measured line, so the functionals' agreement on their size shows little, and it's their changes between members that test them. The runs have a frozen core, and on our test molecules r²SCAN's 2p shifts of Al, Si, P and S were on average 6 to 7% larger than all-electron PySCF's, by up to 0.6 eV, and some metals' were off by as large a share or more. A small shift whose initial- and final-state parts nearly cancel can be off by a larger one. A member with unlike atoms of an element gives the sort that its note names. Unless the quantity names an element, that atom can be of another element from one member to the next, as the one that binds comes first. Outside metals each face has its own zero, its vacuum level, so a change of binding energy between faces includes that of their potentials, and spectra wouldn't show it as it stands. Members can differ in their site and coverage, and their own records have the known errors."], "members": [{"member": "bare β-Ga₂O₃(010)", "note": "3d5/2 of Mo in MoF6, bonded to 6 F, and to O of the surface; its own record has a doubt; its sort is unchecked against measurements. Its energy was slow to settle, probably as electrons drifted into a level that the hole pulls down, so every functional's value may include some or all of that transfer.", "r²SCAN": 239.73, "HSE06": 240.9, "PBEsol": 239.19}, {"member": "hydroxylated β-Ga₂O₃(010), with 5.8 terminal OH and 5.8 bridging OH per nm²", "note": "3d5/2 of Mo in MoF6, bonded to 6 F, and to O of the surface; its own record has a doubt; its sort is unchecked against measurements. Its energy was slow to settle, probably as electrons drifted into a level that the hole pulls down, so every functional's value may include some or all of that transfer. Its values, but for PBEsol's, are from a second start, which stops sooner, with less transfer of electrons, and where a transfer is real the first may be the better.", "HSE06": 241.22, "PBEsol": 238.93}]}, {"quantity": "shift from free MoF6's Mo bonded to 6 F, in eV", "methods_and_checks": ["Plane-wave PAW DFT in VASP 6.6.1, as the difference of total energies with and without a core hole, corrected on a surface for the hole's periodic images. Each functional takes the same structure, which r²SCAN+rVV10 in our DFT code relaxed, mostly from a learned potential's proposal. Each element's binding energies are tied to one measured line, so the functionals' agreement on their size shows little, and it's their changes between members that test them. The runs have a frozen core, and on our test molecules r²SCAN's 2p shifts of Al, Si, P and S were on average 6 to 7% larger than all-electron PySCF's, by up to 0.6 eV, and some metals' were off by as large a share or more. A small shift whose initial- and final-state parts nearly cancel can be off by a larger one. A member with unlike atoms of an element gives the sort that its note names. Unless the quantity names an element, that atom can be of another element from one member to the next, as the one that binds comes first. Outside metals each face has its own zero, its vacuum level, so a change of binding energy between faces includes that of their potentials, and spectra wouldn't show it as it stands. Members can differ in their site and coverage, and their own records have the known errors."], "members": [{"member": "bare β-Ga₂O₃(010)", "note": "3d5/2 of Mo in MoF6, bonded to 6 F, and to O of the surface; counted from free MoF6's Mo bonded to 6 F; its own record has a doubt; its sort is unchecked against measurements. Its energy was slow to settle, probably as electrons drifted into a level that the hole pulls down, so every functional's value may include some or all of that transfer.", "r²SCAN": -3.94, "HSE06": -3.93, "PBEsol": -3.73}, {"member": "hydroxylated β-Ga₂O₃(010), with 5.8 terminal OH and 5.8 bridging OH per nm²", "note": "3d5/2 of Mo in MoF6, bonded to 6 F, and to O of the surface; counted from free MoF6's Mo bonded to 6 F; its own record has a doubt; its sort is unchecked against measurements. Its energy was slow to settle, probably as electrons drifted into a level that the hole pulls down, so every functional's value may include some or all of that transfer. Its values, but for PBEsol's, are from a second start, which stops sooner, with less transfer of electrons, and where a transfer is real the first may be the better.", "HSE06": -3.61, "PBEsol": -3.99}]}, {"quantity": "F 1s binding energy from the clean face's vacuum level, in eV", "methods_and_checks": ["Plane-wave PAW DFT in VASP 6.6.1, as the difference of total energies with and without a core hole, corrected on a surface for the hole's periodic images. Each functional takes the same structure, which r²SCAN+rVV10 in our DFT code relaxed, mostly from a learned potential's proposal. Each element's binding energies are tied to one measured line, so the functionals' agreement on their size shows little, and it's their changes between members that test them. The runs have a frozen core, and on our test molecules r²SCAN's 2p shifts of Al, Si, P and S were on average 6 to 7% larger than all-electron PySCF's, by up to 0.6 eV, and some metals' were off by as large a share or more. A small shift whose initial- and final-state parts nearly cancel can be off by a larger one. A member with unlike atoms of an element gives the sort that its note names. Unless the quantity names an element, that atom can be of another element from one member to the next, as the one that binds comes first. Outside metals each face has its own zero, its vacuum level, so a change of binding energy between faces includes that of their potentials, and spectra wouldn't show it as it stands. Members can differ in their site and coverage, and their own records have the known errors."], "members": [{"member": "bare β-Ga₂O₃(010)", "note": "1s of F in MoF6, bonded to Mo, and to Ga of the surface; its own record has a doubt; its sort is unchecked against measurements", "r²SCAN": 691.03, "HSE06": 691.0, "PBEsol": 690.99}, {"member": "hydroxylated β-Ga₂O₃(010), with 5.8 terminal OH and 5.8 bridging OH per nm²", "note": "1s of F in MoF6, bonded to Mo, and to Ga of the surface; its sort is unchecked against measurements", "r²SCAN": 690.53, "HSE06": 690.63, "PBEsol": 690.4}], "agreement": {"margin": 0.1, "all methods": {"on_each_member's_sign": {"agree": 2, "disagree": 0}, "on_each_pair's_order": {"agree": 1, "disagree": 0}}, "HSE06 against r²SCAN": {"on_each_member's_sign": {"agree": 2, "disagree": 0}, "on_each_pair's_order": {"agree": 1, "disagree": 0}, "mean_difference": 0.035, "mean_absolute_difference_as_percent_of_the_mean_size": 0.0, "mean_absolute_difference_in_changes_between_members_as_percent_of_their_mean_size": 26.0}, "PBEsol against r²SCAN": {"on_each_member's_sign": {"agree": 2, "disagree": 0}, "on_each_pair's_order": {"agree": 1, "disagree": 0}, "mean_difference": -0.085, "mean_absolute_difference_as_percent_of_the_mean_size": 0.0, "mean_absolute_difference_in_changes_between_members_as_percent_of_their_mean_size": 18.0}}}, {"quantity": "shift from free MoF6's F bonded to Mo, in eV", "methods_and_checks": ["Plane-wave PAW DFT in VASP 6.6.1, as the difference of total energies with and without a core hole, corrected on a surface for the hole's periodic images. Each functional takes the same structure, which r²SCAN+rVV10 in our DFT code relaxed, mostly from a learned potential's proposal. Each element's binding energies are tied to one measured line, so the functionals' agreement on their size shows little, and it's their changes between members that test them. The runs have a frozen core, and on our test molecules r²SCAN's 2p shifts of Al, Si, P and S were on average 6 to 7% larger than all-electron PySCF's, by up to 0.6 eV, and some metals' were off by as large a share or more. A small shift whose initial- and final-state parts nearly cancel can be off by a larger one. A member with unlike atoms of an element gives the sort that its note names. Unless the quantity names an element, that atom can be of another element from one member to the next, as the one that binds comes first. Outside metals each face has its own zero, its vacuum level, so a change of binding energy between faces includes that of their potentials, and spectra wouldn't show it as it stands. Members can differ in their site and coverage, and their own records have the known errors."], "members": [{"member": "bare β-Ga₂O₃(010)", "note": "1s of F in MoF6, bonded to Mo, and to Ga of the surface; counted from free MoF6's F bonded to Mo; its own record has a doubt; its sort is unchecked against measurements", "r²SCAN": -2.11, "HSE06": -2.21, "PBEsol": -2.1}, {"member": "hydroxylated β-Ga₂O₃(010), with 5.8 terminal OH and 5.8 bridging OH per nm²", "note": "1s of F in MoF6, bonded to Mo, and to Ga of the surface; counted from free MoF6's F bonded to Mo; its sort is unchecked against measurements", "r²SCAN": -2.61, "HSE06": -2.58, "PBEsol": -2.7}], "agreement": {"margin": 0.1, "all methods": {"on_each_member's_sign": {"agree": 2, "disagree": 0}, "on_each_pair's_order": {"agree": 1, "disagree": 0}}, "HSE06 against r²SCAN": {"on_each_member's_sign": {"agree": 2, "disagree": 0}, "on_each_pair's_order": {"agree": 1, "disagree": 0}, "mean_difference": -0.035, "mean_absolute_difference_as_percent_of_the_mean_size": 2.8, "mean_absolute_difference_in_changes_between_members_as_percent_of_their_mean_size": 26.0}, "PBEsol against r²SCAN": {"on_each_member's_sign": {"agree": 2, "disagree": 0}, "on_each_pair's_order": {"agree": 1, "disagree": 0}, "mean_difference": -0.04, "mean_absolute_difference_as_percent_of_the_mean_size": 2.1, "mean_absolute_difference_in_changes_between_members_as_percent_of_their_mean_size": 20.0}}}, {"quantity": "shift from the substrate's own line, of a surface atom that the species has changed, in eV", "methods_and_checks": ["Plane-wave PAW DFT in VASP 6.6.1, as the difference of total energies with and without a core hole, corrected on a surface for the hole's periodic images. Each functional takes the same structure, which r²SCAN+rVV10 in our DFT code relaxed, mostly from a learned potential's proposal. Each element's binding energies are tied to one measured line, so the functionals' agreement on their size shows little, and it's their changes between members that test them. The runs have a frozen core, and on our test molecules r²SCAN's 2p shifts of Al, Si, P and S were on average 6 to 7% larger than all-electron PySCF's, by up to 0.6 eV, and some metals' were off by as large a share or more. A small shift whose initial- and final-state parts nearly cancel can be off by a larger one. A member with unlike atoms of an element gives the sort that its note names. Unless the quantity names an element, that atom can be of another element from one member to the next, as the one that binds comes first. Outside metals each face has its own zero, its vacuum level, so a change of binding energy between faces includes that of their potentials, and spectra wouldn't show it as it stands. Members can differ in their site and coverage, and their own records have the known errors."], "members": [{"member": "bare β-Ga₂O₃(010)", "note": "2p3/2 of surface Ga bonded to 3 O, and to F of the species; its own record has a doubt; its sort is unchecked against measurements", "r²SCAN": -0.09, "HSE06": -0.11, "PBEsol": -0.07}, {"member": "hydroxylated β-Ga₂O₃(010), with 5.8 terminal OH and 5.8 bridging OH per nm²", "note": "2p3/2 of surface Ga bonded to 4 O, and to F of the species; its sort is unchecked against measurements", "r²SCAN": 0.48, "HSE06": 0.5, "PBEsol": 0.43}], "agreement": {"margin": 0.1, "all methods": {"on_each_member's_sign": {"agree": 1, "disagree": 0, "too_close_to_tell": 1}, "on_each_pair's_order": {"agree": 1, "disagree": 0}}, "HSE06 against r²SCAN": {"on_each_member's_sign": {"agree": 1, "disagree": 0, "too_close_to_tell": 1}, "on_each_pair's_order": {"agree": 1, "disagree": 0}, "mean_difference": 0.0, "mean_absolute_difference_as_percent_of_the_mean_size": 7.0, "mean_absolute_difference_in_changes_between_members_as_percent_of_their_mean_size": 7.0}, "PBEsol against r²SCAN": {"on_each_member's_sign": {"agree": 1, "disagree": 0, "too_close_to_tell": 1}, "on_each_pair's_order": {"agree": 1, "disagree": 0}, "mean_difference": -0.015, "mean_absolute_difference_as_percent_of_the_mean_size": 12.3, "mean_absolute_difference_in_changes_between_members_as_percent_of_their_mean_size": 12.3}}}]}